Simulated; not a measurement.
{"formula": "TiGeO4", "space_group": "Cmmm", "property": "point defect", "of": {"defect": "Ge vacancy"}, "method": {"name": "r²SCAN supercell at one k-point, searched from several starting structures in PBEsol, corrected for its size, and set against HSE06's band edges", "program": "VASP 6.6.1, with our DFT code for the band edges and the permittivity, and pydefect 0.10.1 for the correction", "known_error": "This sort of defect wasn't checked systematically, but donors' levels deeper than 0.1 eV were 0.4 eV from measured ones on average, and anion vacancies' 0.6 eV; formation energies were 0.5 eV off for Schottky and Frenkel pairs, nearly all in halides, and a like calculation of neutral oxygen vacancies was 0.8 eV off."}, "notes": ["Charges from +2 to −4 were calculated, in a supercell of 78 atoms whose images lie 9.5 Å apart. There, at one mean-value k-point, away from Γ, VASP relaxed 39 defect structures with PBEsol, and then, with r²SCAN, the best at each charge that the defect held. A relaxation stops, often at its first step in the second functional, once it is predicted to gain under 4 meV more in the first or 8 meV in the second, and that gain is counted. One that runs out of steps may have up to 50 meV left. The size correction (after Kumagai and Oba) uses a static permittivity of 23 to 109 by axis.", "At a charge of −2 or above, the vacancy's holes can bond the anions around it in many ways. So further starting structures brought those anions together, or moved one towards the empty site. The most promising new structures, if any, were also relaxed in r²SCAN, and count where it finds them clearly lower. A still lower one isn't ruled out.", "Only the nearest neighbours are listed, so longer bonds may be left out. In such a compound of Ti, HSE06's gap may be too wide as well as too narrow, and the levels' depths err with it. The edges' error also passes into the formation energies of charged states, and of those with a shallow or localised carrier.", "The remaining notes are on the crystal's structure and ground state.", "The gap in r²SCAN is typically 20 to 30% too narrow, by our tests."], "caution": "Some of these results are doubtful; see the notes after them.", "values": {"host_band_gap_eV": 2.9, "stable_charges": null, "transition_levels": [{"charges": "+1/0", "above_valence_band_eV": null, "below_conduction_band_eV": null}, {"charges": "0/-4", "above_valence_band_eV": null, "below_conduction_band_eV": null}], "formation_energy_with_fermi_level_at_valence_band_top_eV": {"+2": 6.08, "+1": 5.93, "0": null, "-1": 8.38, "-4": 10.76}, "formation_energy_with_fermi_level_in_mid_gap_eV": 4.97, "growth_for_these_energies": {"favours_the_defect": "most", "chemical_potentials_from_elements_at_0_K_eV": {"Ge": -3.25}, "in_equilibrium_with": ["the phases into which the crystal would decompose, in its place", "O₂ gas at 1000 K and 1 bar", "solid GeO₂ from the Materials Project"]}, "opposite_growth": {"chemical_potentials_from_elements_at_0_K_eV": {"Ge": 0.0}, "in_equilibrium_with": ["the phases into which the crystal would decompose, in its place", "elemental Ge"], "adds_to_formation_energy_eV": 3.25}, "unpaired_electrons": {"+1": 1, "0": 0, "-4": 0}}, "structure": {"cell": {"a": 6.384, "b": 6.42, "c": 2.894}, "sites": [["Ti", "2a", 0, 0, 0], ["Ge", "2c", 0.5, 0, 0.5], ["O", "4h", 0.2002, 0, 0.5], ["O", "4i", 0, 0.3098, 0]], "relaxed_in": "r²SCAN", "starting_structure": "a calculated one, made by putting other elements into a structure from the Materials Project or the Crystallography Open Database and relaxing it with the learned potential PET-OMat"}, "ground_state": {"method": "r²SCAN", "program": "our DFT code", "energy_above_hull_meV_per_atom": 15, "magnetic_order": "none"}, "notes_on_the_results": {"notes": ["Aligned by the mean electrostatic potential, HSE06's valence-band top lies 0.77 eV below r²SCAN's, and its conduction-band bottom 0.44 eV above r²SCAN's, whose gap is 1.68 eV with the supercell's settings. Unless it is said below, a deep level stays put while those edges move, so its depth changes by that edge's shift.", "At a charge of −4, its 6 nearest O (at first 1.90 Å away) move about 0.15 Å outwards. At a charge of +1, with one unpaired electron and 75% of the atoms' spin on two O, one O atom nearby moves 1.8 Å, into the empty site, and then has 2 O at 1.33 to 1.39 Å.", "At a charge of +2 it or the atoms near it can rearrange, but the best such structure that was found misses being stable by 0.15 eV where it comes nearest: one O atom nearby moves 2.4 Å, into the empty site, and then has 3 O at 1.42 to 1.53 Å.", "These energies put the crystal 15 meV per atom above its competing phases of other formulas, which is within the functional's error, so it is taken as level with them, which narrows the chemical potentials' range or fixes them.", "The following capture's numbers are only for information, and aren't settled, since the energy of one of its two charges isn't. At a charge of +1 the defect can capture an electron from the conduction-band bottom, which frees 1.78 eV. The atoms then move, by 1.8 amu^½ Å in mass-weighted distance, and give 1.14 eV to phonons, so the emission peaks at 0.64 eV. Of that relaxation, 0.33 eV is the correction for the cell's size, mostly for the ions' polarisation beyond it. The motion and its forces are only those within the cell. By the forces that set off that motion, the phonons' mean energy is 88 meV, and so the Huang–Rhys factor is 13. That makes the band 0.75 eV wide at half its height in the cold, and 0.77 eV at 300 K. The two states' parabolas cross 0.09 eV up, which is the classical barrier to capture without light. Any error in HSE06's gap passes into these energies. This capture is at the level (+1/0), 1.12 eV above the valence-band top and 1.78 eV below the conduction-band bottom. That isn't among the levels above, since the state at a charge of 0 misses being stable by 0.15 eV where it comes nearest. In that state, one O atom nearby moves 1.8 Å, into the empty site, and then has 2 O at 1.43 to 1.47 Å.", "The closed shell at a charge of 0 came out unstable beside a stable open one, from whose structure it wasn't started. So a lower form or spin of it may have been missed, and its energy and levels aren't settled.", "These numbers aren't settled, and are only for information. The charges that came out stable are +1 and −4. With the Fermi level at the valence-band top, the formation energy came out at 7.05 eV at a charge of 0. Counted from the valence-band top, the runs put the level (+1/−4) at 0.96 eV.", "With the Fermi level at the valence-band top, the formation energy is 9.88 eV at a charge of −2 and 10.17 eV at −3. By these runs those charges are never stable.", "O₂ is taken as no richer than at 1000 K and 1 bar, and all else is at 0 K. With the Fermi level less than 0.21 eV below the conduction-band bottom its energy is below zero, so it would form until it had pushed the Fermi level back."]}, "run_times": {"this_property": ["Our DFT code, r²SCAN single point (6 atoms, 144 k-points): 5 s on 4 vCPUs (Intel Xeon 6975P-C).", "Our DFT code, HSE06 single point with band energies (6 atoms, 200 k-points, bands at 1 k-point): 20 s on 16 vCPUs (Intel Xeon).", "Our DFT code, r²SCAN single point with band energies (6 atoms, 432 k-points, bands at 4 k-points): 5 s on 4 vCPUs (AMD EPYC 9R45).", "Our DFT code, r²SCAN DFPT Γ-point phonons, permittivity and Born charges with their ground state (6 atoms, 252 k-points, further k-points of its own for the field's response): 43 s on 4 vCPUs (Intel Xeon 6975P-C).", "Our DFT code, r²SCAN DFPT Γ-point phonons with their ground state (6 atoms, 1,000 k-points): 91 s on 4 vCPUs (Intel Xeon Platinum 8488C).", "pydefect, finite-size charge corrections, 39 runs: 2 to 5 s each on 4 vCPUs, summing to 98 s.", "Its runs, timed or not, include those on the perfect crystal, and any on an element, but not those behind its hull of competing phases."]}}